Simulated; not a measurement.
{"formula": "CoRuRh6", "space_group": "P4/mmm", "property": "relaxed structure and formation energy", "method": {"name": "r²SCAN", "program": "dft", "known_error": "On magnetic metals in our tests, it missed measured formation enthalpies by 0.08 eV per atom and volumes by 2% on average. Its competing phases and elements may have used any of our builds. Put on one zero, their energies agreed within 0.13 meV per atom in nine of ten, but about one magnetic run in fifty ended in another state."}, "notes": ["A learned potential took the relaxation's first steps, and DFT finished it. No distortion of lower symmetry was looked for, except any that an order of spins or orbitals brings, so the crystal may be unstable against one.", "The hull is built from a list of measured and predicted phases of these elements, in the same method. Most of those were relaxed by a learned potential and then loosely by DFT, which in a few left the potential's cell as it was.", "In our tests the cohesive energies of 22 transition metals missed by 0.4 eV per atom on average, and a compound carries its elements' errors in proportion.", "The states at the Fermi level are averaged over about 0.1 eV.", "A label such as Rh1 counts that element's sites, in the structure's order.", "The formation energy is relative to ferromagnetic fcc Co (lower in r²SCAN than its usual form), hcp Ru and fcc Rh.", "Our list of phases has no other structure of this formula, so none was compared.", "r²SCAN puts the magnetic metals Cr, Fe and Co too low in energy beside many of their compounds, so one that has been made can seem unstable, most of all where that element is among its competing phases. In our tests, the formation energies of CoSb, Co₂P, Zr₂Co, HfCo₂, FeGe, FeSi and Cr₃Si lay about 0.1 to 0.2 eV per atom above measured ones, but those of Pt's alloys with Cr or Fe (CrPt₃, FePt, FePt₃ and Fe₃Pt) lay about as far below.", "A non-collinear magnetic order, of which none was calculated, may be lower.", "r²SCAN can give a metal moments that are too large, or that the real one lacks, and can choose the wrong order."], "structure": {"cell": {"a": 5.35, "c": 3.757}, "sites": [["Co", "1a", 0, 0, 0], ["Ru", "1c", 0.5, 0.5, 0], ["Rh", "2f", 0, 0.5, 0], ["Rh", "4k", 0.2498, 0.2498, 0.5]], "relaxed_in": "r²SCAN", "before_relaxation": {"source": "a calculated one from the Alexandria database", "space_group": "P4/mmm", "cell": {"a": 5.383, "c": 3.814}, "sites": [["Co", "1a", 0, 0, 0], ["Ru", "1c", 0.5, 0.5, 0], ["Rh", "2f", 0, 0.5, 0], ["Rh", "4k", 0.2488, 0.2488, 0.5]]}}, "values": {"formation_energy_eV_per_atom": 0.018, "energy_above_hull_meV_per_atom": 27, "cohesive_energy_eV_per_atom": 5.44, "band_gap_eV": 0.0, "states_at_fermi_level_per_eV_per_atom": 0.95, "unenhanced_sommerfeld_coefficient_mJ_per_K2_per_mol_of_atoms": 2.25, "density_g_per_cm3": 12.01, "volume_Å3_per_atom": 13.44, "magnetic_order": "antiferromagnetic", "kind_of_order_is_decided_in_this_method": true, "net_moment_μB_per_formula_unit": 0.0, "dimensions_of_bonding": 3, "is_polar": false, "nearest_neighbours_Å": {"Co–Rh": 2.66, "Rh–Rh": 2.67, "Ru–Rh": 2.67}, "neighbours": {"Co": "12 Rh (8 at 2.66 and 4 at 2.67 Å) [cuboctahedron]", "Ru": "12 Rh at 2.67 Å [cuboctahedron]", "Rh1": "8 Rh at 2.67 Å, 2 Co at 2.67 Å and 2 Ru at 2.67 Å [cuboctahedron]", "Rh2": "2 Co at 2.66 Å, 8 Rh (6 at 2.67 and 2 at 2.68 Å) and 2 Ru at 2.67 Å [cuboctahedron]"}, "shortest_distances_of_other_pairs_Å": {"Co–Co": 3.76, "Ru–Ru": 3.76, "Co–Ru": 3.78}, "lowest_mixture_of_other_formulas": [{"formula": "RuRh8", "space_group": "I4/mmm", "share_of_atoms": 0.666, "formation_energy_eV_per_atom": -0.002, "structure_is_from": "Alexandria"}, {"formula": "Co7Rh6", "space_group": "R-3m", "share_of_atoms": 0.232, "formation_energy_eV_per_atom": -0.029, "structure_is_from": "our own calculations"}, {"formula": "RuRh", "space_group": "P-3m1", "share_of_atoms": 0.102, "formation_energy_eV_per_atom": -0.008, "structure_is_from": "Alexandria"}], "energy_above_that_mixture_meV_per_atom": 27}, "run_times": {"relaxation_and_ground_state": ["The learned potential PET-OMat, first guess at the structure, which DFT may not use (8 atoms): 9 s on 4 vCPUs (AMD EPYC).", "r²SCAN single point, 2 runs (8 atoms, spin-polarised): 36 s (72 k-points) and 64 s (300 k-points, light settings) on 4 vCPUs (Intel Xeon).", "r²SCAN relaxation, 3 runs (spin-polarised): from 14 s (8 atoms, 350 k-points, 6 steps) to 21 s (16 atoms, 180 k-points, 4 steps) on 16 vCPUs, summing to 51 s.", "r²SCAN single point, 8 runs: from 8 s (8 atoms, 300 k-points, light settings) to 38 s (8 atoms, 784 k-points, spin-polarised) on 4 vCPUs (Intel Xeon), summing to 3.1 min.", "r²SCAN single point, 4 runs (16 atoms, spin-polarised): from 12 s (160 k-points, light settings) to 31 s (512 k-points) on 16 vCPUs, summing to 89 s.", "r²SCAN single point with band energies (16 atoms, 512 k-points, bands at 128 k-points, spin-polarised): 46 s on 16 vCPUs (AMD EPYC).", "Together these used 69 vCPU-minutes."]}}